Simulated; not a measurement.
{"formula": "C14H12N4PbS2", "space_group": "Pc", "property": "band gap", "method": {"name": "HSE06, without phonons or spin–orbit coupling, but for the values that name the coupling", "program": "dft"}, "notes": ["The change that spin–orbit coupling makes to the gap is from HSE06 made self-consistent with it.", "Coordinates of k are in the reciprocal axes of the conventional cell."], "values": {"band_gap_eV": 4.03, "gap_type": "indirect", "valence_top_at": "zone-boundary point k = (0.5, 0.5, 0)", "conduction_bottom_at": "Γ", "least_direct_gap_eV": 4.12, "least_direct_gap_at": "zone-boundary point k = (0.5, 0.5, 0)", "band_gap_with_spin_orbit_eV": 3.97, "least_direct_gap_with_spin_orbit_eV": 4.08}, "structure": {"cell": {"a": 11.221, "b": 5.608, "c": 14.122, "beta": 118.69}, "sites": [["Pb", "2a", 0.0051, 0.0929, 0.0067], ["C", "2a", 0.1537, 0.4352, 0.7065], ["C", "2a", 0.1479, 0.4552, 0.4426], ["C", "2a", 0.2519, 0.2956, 0.787], ["C", "2a", 0.313, 0.2977, 0.2152], ["C", "2a", 0.3873, 0.3678, 0.8361], ["C", "2a", 0.4176, 0.4244, 0.2974], ["C", "2a", 0.4933, 0.2362, 0.9318], ["C", "2a", 0.4833, 0.303, 0.0341], ["C", "2a", 0.5821, -0.0185, 0.1781], ["C", "2a", 0.5963, 0.195, 0.1337], ["C", "2a", 0.692, 0.1099, 0.7695], ["C", "2a", 0.7232, 0.3051, 0.1844], ["C", "2a", 0.8199, 0.4075, 0.5075], ["C", "2a", 0.828, 0.201, 0.2748], ["N", "2a", 0.0869, 0.3638, 0.9212], ["N", "2a", 0.1826, 0.3637, 0.1709], ["N", "2a", 0.8134, 0.0029, 0.8174], ["N", "2a", 0.8556, 0.4171, 0.9824], ["H", "2a", 0.0473, 0.3865, 0.6705], ["H", "2a", 0.2218, 0.1364, 0.8138], ["H", "2a", 0.3337, 0.1341, 0.1844], ["H", "2a", 0.3845, 0.2463, 0.0237], ["H", "2a", 0.4796, 0.0435, 0.9191], ["H", "2a", 0.5212, 0.3588, 0.3325], ["H", "2a", 0.4862, 0.1142, 0.6417], ["H", "2a", 0.4875, 0.4973, 0.0418], ["H", "2a", 0.5948, 0.2801, 0.9445], ["H", "2a", 0.6841, 0.2739, 0.8068], ["H", "2a", 0.7403, 0.4724, 0.1543], ["H", "2a", 0.9269, 0.2855, 0.3155], ["S", "2a", 0.2266, 0.2026, 0.4653], ["S", "2a", 0.7708, 0.1665, 0.5415]], "relaxed_in": "r²SCAN+rVV10", "starting_structure": "a measured one from the Crystallography Open Database"}, "ground_state": {"method": "r²SCAN+rVV10", "program": "dft", "energy_above_hull_meV_per_atom": 222, "band_gap_eV": 3.27, "band_gap_with_spin_orbit_eV": 3.23, "magnetic_order": "none"}, "notes_on_the_results": {"notes": ["The remaining notes are on the crystal's structure and ground state.", "Its volume ends 6% smaller than in the measured structure from which it began. The calculation leaves out thermal and zero-point expansion."], "on_the_method": {"known_error": "In our tests on crystals other than halides to which it gave 4 to 6 eV, HSE06 missed 14 measured band gaps by 0.4 eV on average, nearly always too narrow, and 28 edges of absorption by as much, either way."}}, "run_times": {"this_property": ["HSE06 single point with band energies (66 atoms, 8 k-points, bands at 4 k-points): 55 s on 32 vCPUs (AMD EPYC).", "HSE06 single point with band energies (66 atoms, 9 k-points, bands at 1 k-point): 69 s on 16 vCPUs (AMD EPYC).", "HSE06+SOC single point with band energies (66 atoms, 9 k-points, bands at 1 k-point): 15 min on 8 vCPUs (AMD EPYC).", "Together these used 2.8 vCPU-hours."]}}